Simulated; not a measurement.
{"formula": "CaIr4Ga6", "space_group": "I-42m", "property": "electric field gradients and quadrupole couplings", "method": {"name": "r²SCAN", "program": "dft", "known_error": "These runs use's own PAW data, which differ from the ground state's."}, "notes": ["The gradients are for atoms at rest. Vzz is the tensor's principal value of largest size. A coupling is the size of eQVzz/h, for the isotope's tabulated quadrupole moment Q (Stone, IAEA, INDC(NDS)-0833, 2021). A site's number counts its element's sites in the structure's order.", "Spin–orbit coupling is left out, which can move the gradients at and beside Ir. In our tests it moved some heavy elements' by next to nothing, and Bi's in Bi₂Se₃ by over half."], "caution": "Some of these results are doubtful; see the notes after them.", "values": {"sites": {"Ca": {"Vzz_1e21_V_per_m2": 3.99, "asymmetry": 0.0, "isotope": "43Ca", "quadrupole_coupling_size_MHz": 3.94, "highest_NQR_line_MHz": 0.844}, "Ir": {"Vzz_1e21_V_per_m2": 24.8, "asymmetry": 0.11, "Vzz_axis": "at 85° to its shortest bond (to Ga)", "isotope": "191Ir", "quadrupole_coupling_size_MHz": 489, "highest_NQR_line_MHz": 245}, "Ga1": {"Vzz_1e21_V_per_m2": -11.3, "asymmetry": 0.87, "isotope": "69Ga", "quadrupole_coupling_size_MHz": 46.7, "highest_NQR_line_MHz": 26.1}, "Ga2": {"Vzz_1e21_V_per_m2": -16.4, "asymmetry": 0.39, "isotope": "69Ga", "quadrupole_coupling_size_MHz": 67.9, "highest_NQR_line_MHz": 34.8}}}, "structure": {"cell": {"a": 6.541, "c": 9.274}, "sites": [["Ca", "2a", 0, 0, 0], ["Ir", "8i", 0.1765, 0.1765, 0.4165], ["Ga", "4c", 0, 0.5, 0], ["Ga", "8i", 0.178, 0.178, 0.7034]], "relaxed_in": "r²SCAN", "starting_structure": "a calculated one from the Alexandria database"}, "ground_state": {"method": "r²SCAN", "program": "dft", "energy_above_hull_meV_per_atom": 100, "magnetic_order": "none"}, "notes_on_the_results": {"notes": ["Among the atoms of Ir, Vzz lies along 4 different directions.", "By Löwdin's projections in the DFT code, Ir's d orbitals hold 8.16 electrons, and dxy + dx²−y² − (dxz + dyz)/2 − dz² is −0.08, with z along the axis of Vzz. These counts move charge from anions to cations, so they compare only between sites with like neighbours, and to about 0.03 electron. A positive imbalance makes Vzz more positive, but uneven p orbitals, which aren't counted, often outweigh it.", "The gradient at Ir is less sure than the known error says.", "At Ca, Ga1 and Ga2, a coarser mesh of k-points may change the gradient by up to a quarter, or by 0.04 × 10²¹ V/m² where it is small.", "Where the asymmetry is near 1, Vzz's sign and axis say little."]}, "run_times": {"this_property": ["r²SCAN single point with electric field gradients (11 atoms, 10×10×10 k-mesh): 66 s on 4 vCPUs (Intel Xeon).", "r²SCAN single point with electric field gradients on a coarser k-mesh as a check (11 atoms, 432 k-points): 37 s on 4 vCPUs (Intel Xeon).", "r²SCAN single point (11 atoms, 432 k-points): 25 s on 4 vCPUs (AMD EPYC).", "Together these used 8.5 vCPU-minutes."]}}